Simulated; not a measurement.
{"formula": "MgMnSnO4", "space_group": "Imma", "property": "refractive index and optical absorption", "method": {"name": "r²SCAN+U by independent particles, moved to HSE06's gap, without excitons, local fields, phonons or spin–orbit coupling", "program": "dft", "known_error": "We have no test on magnets, and in our tests on 54 other crystals with direct gaps over 1.2 eV, it missed the refractive index measured below the gap by 3% on average."}, "notes": ["In a magnet one shift for all transitions is crude, and those within an ion's own shell, which colour many such crystals, are missing.", "The onsets share the error of HSE06's gap. In our tests on eight chalcogenides of divalent manganese, HSE06 missed the measured gap by 0.3 eV on average, and was about 1 eV too narrow in the one oxide.", "The remaining notes are on the crystal's structure and ground state.", "In our tests on oxides of divalent Mn or Ni, the gap in r²SCAN with a U was mostly too narrow, by up to 1.8 eV.", "r²SCAN+U can choose the wrong magnetic order, or give one to a crystal that really has none."], "structure": {"cell": {"a": 6.129, "b": 6.282, "c": 8.732}, "sites": [["Mg", "4c", 0.25, 0.25, 0.25], ["Mn", "4e", 0, 0.25, 0.6386], ["Sn", "4a", 0, 0, 0], ["O", "8h", 0, 0.0236, 0.2323], ["O", "8i", 0.2277, 0.25, 0.0063]], "relaxed_in": "r²SCAN+U (U = 1.7 eV on Mn)", "starting_structure": "a guess, made by putting other elements into another crystal's structure, and relaxing or resizing it with learned potentials"}, "values": {"refractive_index_at_long_wavelengths": 1.86, "electronic_permittivity": 3.47, "refractive_index_at_589_nm": 1.9, "refractive_index_at_589_nm_by_polarisation": {"along a": 1.88, "along b": 1.91, "along c": 1.92}, "birefringence_at_long_wavelengths": 0.039, "birefringence_at_589_nm": 0.041, "abbe_number": 24, "onset_of_direct_absorption_at_1_per_μm_eV": 3.03, "onset_above_band_gap_eV": 0.16, "onset_of_direct_absorption_at_10_per_μm_eV": 5.35, "direct_absorption_at_589_nm_per_μm": 0, "efficiency_of_an_ideal_solar_cell_0.5_μm_thick_by_direct_absorption_percent": 4.2}, "ground_state": {"method": "r²SCAN+U", "program": "dft", "energy_above_hull_meV_per_atom": 0, "magnetic_order": "antiferromagnetic"}, "notes_on_the_results": {"notes": ["Every transition is moved up by 0.89 eV, which makes the least direct gap 2.88 eV, as in HSE06. That is also its band gap.", "The transition across r²SCAN+U's least direct gap, at Γ, is weak: its Kane energy 2|p|²/m is 0.30 eV, as a mean over polarisations (0.00 along a, 0.89 along b and 0.00 along c). The first transition at that point whose mean Kane energy is 1 eV or more lies 0.13 eV higher.", "The polarisations' onsets lie close together: their spread, from where one reaches 1 per μm to where all do, is 0.08 eV.", "Up to 10 eV, the mean ε₂, smoothed by 0.1 eV, has a peak of 3.9 at 8.7 eV.", "Sunlight (AM1.5G) offers 2.6 mA/cm² above the band gap of 2.88 eV, of which a film 500 nm thick on a mirror, with no reflection at its front, absorbs 1.8. With only the radiative loss of a perfect absorber with that gap, a film's efficiency would be 4.2%."]}, "run_times": {"this_property": ["HSE06 single point with band energies (14 atoms, 48 k-points, bands at 4 k-points, spin-polarised): 47 s on 16 vCPUs (AMD EPYC).", "r²SCAN+U single point with independent-particle optics (14 atoms, 6×6×6 k-mesh, 112 bands, k·p interpolation between the k-points, spin-polarised): 53 s on 16 vCPUs (AMD EPYC).", "r²SCAN+U single point with independent-particle optics (14 atoms, 6×6×6 k-mesh, 1 k-point for the optics, 30 empty bands, spin-polarised): 35 s on 16 vCPUs (AMD EPYC).", "Together these used 36 vCPU-minutes."]}}